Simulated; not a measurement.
{"formula": "ScPtCuZn", "space_group": "F-43m", "property": "relaxed structure and formation energy", "method": {"name": "r²SCAN", "program": "our DFT code", "known_error": "On alloys and other crystals with few anions or none in our tests, it missed measured formation enthalpies by 0.05 eV per atom and volumes by 1.5% on average. Its competing phases and elements may have used any of our builds. Put on one zero, their energies agreed within 0.13 meV per atom in nine of ten, but about one magnetic run in fifty ended in another state."}, "notes": ["A learned potential took the relaxation's first steps, and DFT finished it. No distortion of lower symmetry was looked for, except any that an order of spins or orbitals brings, so the crystal may be unstable against one.", "The values with spin–orbit coupling rest on a further run, with no atom moved. All the others leave it out. In our tests on six compounds, our DFT code and VASP differed by 0.01 eV per atom on average in the coupling's effect on the formation energy.", "The hull is built from a list of measured and predicted phases of these elements, in the same method. Most of those were relaxed by a learned potential and then loosely by DFT, which in a few left the potential's cell as it was.", "In our tests the cohesive energies of 22 transition metals missed by 0.4 eV per atom on average, and a compound carries its elements' errors in proportion.", "The states at the Fermi level are averaged over about 0.1 eV.", "The formation energy is relative to hcp Sc (ferromagnetic in r²SCAN, unlike the real metal; the moments lower that metal by about 40 meV per Sc atom), fcc Pt, fcc Cu and hcp Zn.", "Our list of phases has no other structure of this formula, so none was compared."], "structure": {"cell": {"a": 6.252}, "sites": [["Sc", "4a", 0, 0, 0], ["Pt", "4c", 0.25, 0.25, 0.25], ["Cu", "4d", 0.75, 0.75, 0.75], ["Zn", "4b", 0.5, 0.5, 0.5]], "relaxed_in": "r²SCAN", "before_relaxation": {"source": "a calculated one from the Open Quantum Materials Database", "space_group": "F-43m", "cell": {"a": 6.301}, "sites": [["Sc", "4a", 0, 0, 0], ["Pt", "4c", 0.25, 0.25, 0.25], ["Cu", "4d", 0.75, 0.75, 0.75], ["Zn", "4b", 0.5, 0.5, 0.5]]}}, "values": {"formation_energy_eV_per_atom": -0.66, "energy_above_hull_meV_per_atom": 101, "cohesive_energy_eV_per_atom": 4.43, "band_gap_eV": 0.0, "states_at_fermi_level_per_eV_per_atom": 0.46, "unenhanced_sommerfeld_coefficient_mJ_per_K2_per_mol_of_atoms": 1.09, "density_g_per_cm3": 10.03, "volume_Å3_per_atom": 15.27, "magnetic_order": "none", "formation_energy_with_spin_orbit_eV_per_atom": -0.646, "band_gap_with_spin_orbit_eV": 0.0, "states_at_fermi_level_with_spin_orbit_per_eV_per_atom": 0.47, "dimensions_of_bonding": 3, "is_polar": false, "nearest_neighbours_Å": {"Pt–Zn": 2.71, "Sc–Cu": 2.71, "Sc–Pt": 2.71}, "neighbours": {"Sc": "4 Pt at 2.71 Å, 4 Cu at 2.71 Å and 6 Zn at 3.13 Å", "Pt": "4 Zn at 2.71 Å, 4 Sc at 2.71 Å and 6 Cu at 3.13 Å", "Cu": "4 Sc at 2.71 Å, 4 Zn at 2.71 Å and 6 Pt at 3.13 Å", "Zn": "4 Pt at 2.71 Å, 4 Cu at 2.71 Å and 6 Sc at 3.13 Å"}, "lowest_mixture_of_other_formulas": [{"formula": "ScPtZn", "space_group": "Cmcm", "share_of_atoms": 0.75, "formation_energy_eV_per_atom": -1.015, "structure_is_from": "the Materials Project"}, {"formula": "Cu", "share_of_atoms": 0.25}], "energy_above_that_mixture_meV_per_atom": 101}, "notes_on_the_results": {"notes": ["No lower state came from starting with parallel or opposed spins."]}, "run_times": {"relaxation_and_ground_state": ["The learned potential PET-MAD, first guess at the structure, which DFT may not use (4 atoms): 10 s on 4 vCPUs (AMD EPYC).", "Our DFT code, r²SCAN single point, 7 runs: from 8 s (4 atoms, 8×8×8 k-mesh, light settings) to 35 s (8 atoms, 256 k-points, spin-polarised, light settings) on 4 vCPUs (Intel Xeon), summing to 2.1 min.", "Our DFT code, r²SCAN relaxation, 2 runs (4 atoms, 4 steps): 12 s (9×9×9 k-mesh) and 33 s (15×15×15 k-mesh) on 4 vCPUs (Intel Xeon).", "Our DFT code, r²SCAN single point with band energies (4 atoms, 9×9×9 k-mesh, bands at 132 k-points): 15 s on 4 vCPUs (Intel Xeon).", "Our DFT code, r²SCAN single point with density of states (4 atoms, 13×13×13 k-mesh): 23 s on 4 vCPUs (Intel Xeon).", "Our DFT code, r²SCAN+SOC single point with density of states (4 atoms, 13×13×13 k-mesh): 16 s on 16 vCPUs (Intel Xeon).", "Together these used 19 vCPU-minutes."]}}